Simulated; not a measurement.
{"formula": "Tb3ReO7", "space_group": "Amm2", "property": "electronic permittivity and Born charges", "method": {"name": "HSE06 perturbation theory, with the ions held, on the structure from r²SCAN, in its magnetic order and averaged over that order's domains", "program": "our DFT code", "known_error": "In our tests of HSE06 on 15 magnetic insulators, beside four in which it gave no value or didn't finish, the electronic permittivity was typically 6% from the measured one, and no crystal's mean error was much over 10%, except in two compounds of Eu, whose values were 20 and 51% too high, but no tested crystal had 4f in the core or had a moment on a 4d or 5d metal."}, "notes": ["The indices and the reflectance, at normal incidence, hold well below the gap and above the vibrations, and the polarisability is by Clausius and Mossotti's relation. A single permittivity is a mean over directions, and the single index and the reflectance follow from the mean electronic permittivity. The principal indices are listed lowest first, and the birefringence is their spread.", "Tensors have x along a and y in the plane of a and b, and a Born tensor is that of the atom at its site's listed position, with a row for each direction of the field. An element's sites are numbered in the structure's order.", "The structure's stability wasn't tested in HSE06.", "The values leave out spin–orbit coupling.", "The remaining notes are on the crystal's structure and ground state.", "Tb is calculated as trivalent, with its 4f electrons held in the core, so their moment and levels are left out. Its PAW file is pslibrary's, regenerated with an added f projector that was set by agreement with VASP.", "Tb's filled 4f level can really lie above the anions' bands, and narrow the gap greatly.", "r²SCAN can choose the wrong magnetic order, or give one to a crystal that really has none."], "caution": "Some of these results are doubtful; see the notes after them.", "values": {"electronic_permittivity": 4.49, "refractive_index": 2.12, "principal_refractive_indices": [2.095, 2.13, 2.13], "birefringence": 0.036, "reflectance_below_the_gap": 0.129, "electronic_polarisability_Å3_per_formula_unit": 18.5, "electronic_permittivity_tensor": [[4.54, 0, 0], [0, 4.54, 0], [0, 0, 4.39]], "born_charges_e": [{"site": "Tb1", "mean": 3.83, "tensor": [[4.18, 0, -0.2], [0, 3.46, 0], [0.01, 0, 3.85]]}, {"site": "Tb2", "mean": 4.02, "tensor": [[3.56, 0, 0], [0, 4.58, 0.01], [0, -0.23, 3.91]]}, {"site": "Tb3", "mean": 4.18, "tensor": [[3.86, 0, 0], [0, 4.72, 0.18], [0, 0.32, 3.96]]}, {"site": "Re", "mean": 5.84, "tensor": [[5.23, 0, 0.77], [0, 6.12, 0], [-0.14, 0, 6.18]]}, {"site": "O1", "mean": -2.42, "tensor": [[-4.35, 0, 0], [0, -1.57, 0], [0, 0, -1.33]]}, {"site": "O2", "mean": -2.5, "tensor": [[-4.43, 0, 0], [0, -1.7, 0], [0, 0, -1.39]]}, {"site": "O3", "mean": -2.63, "tensor": [[-2.29, 0, 0], [0, -2.63, -0.21], [0, -0.11, -2.96]]}, {"site": "O4", "mean": -2.67, "tensor": [[-2.47, 0, 0], [0, -2.72, -0.07], [0, -0.46, -2.82]]}, {"site": "O5", "mean": -2.56, "tensor": [[-1.94, 0.33, 0.17], [0.23, -2.85, -0.88], [0.21, -0.87, -2.88]]}, {"site": "O6", "mean": -2.5, "tensor": [[-1.9, -0.56, 0.37], [-0.27, -3.09, 1.41], [0.19, 1.42, -2.5]]}]}, "structure": {"cell": {"a": 7.385, "b": 10.467, "c": 7.446}, "sites": [["Tb", "4c", 0.247, 0, 0], ["Tb", "4d", 0, 0.222, 0.3356], ["Tb", "4e", 0.5, 0.2264, 0.749], ["Re", "4c", 0.2517, 0, 0.5435], ["O", "2a", 0, 0, 0.4537], ["O", "2b", 0.5, 0, 0.6489], ["O", "4d", 0, 0.1349, 0.0639], ["O", "4e", 0.5, 0.1323, 0.0239], ["O", "8f", 0.2119, 0.1259, 0.7421], ["O", "8f", 0.2925, 0.135, 0.3796]], "relaxed_in": "r²SCAN", "starting_structure": "a measured one from the Crystallography Open Database"}, "ground_state": {"method": "r²SCAN", "program": "our DFT code", "energy_above_hull_meV_per_atom": 32, "magnetic_order_without_4f_moments": "antiferromagnetic"}, "notes_on_the_results": {"notes": ["Where the gap without exact exchange is narrow or closed, as it is here, HSE06's electronic permittivity can be far off.", "The remaining notes are on the crystal's structure and ground state.", "The crystal's relaxation began in space group Cmcm with 22 atoms in the primitive cell, and didn't keep that symmetry.", "Against the structure on which the magnetic orders were first compared, the lowest one's relaxation strains the crystal by up to 2.5% and shifts atoms by up to 0.34 Å.", "Without a U, the gap in r²SCAN of a compound with moments on an open d shell can be several times too narrow.", "The ground state leaves out spin–orbit coupling, which is strong on Re, and can change or remove the moments, and with them the order and any gap."]}, "run_times": {"this_property": ["Our DFT code, HSE06 single point (44 atoms, 24 k-points, spin-polarised): 60 min on 16 vCPUs (Intel Xeon).", "Our DFT code, HSE06 DFPT permittivity and Born charges with their ground state (44 atoms, 24 k-points, spin-polarised): 19 h on 32 vCPUs (Intel Xeon).", "Together these used 623 vCPU-hours."]}}